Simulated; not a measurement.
{"formula": "Mg5Pd2", "space_group": "Ibam", "property": "electric field gradients and quadrupole couplings", "method": {"name": "r²SCAN", "program": "our DFT code", "known_error": "In our tests on 74 crystals, 83 quadrupole couplings of various elements lay typically 10% from the measured ones, and within 25% four times in five, though small ones can be far off."}, "notes": ["The gradients are for atoms at rest. Vzz is the tensor's principal value of largest size. A coupling is the size of eQVzz/h, for the isotope's tabulated quadrupole moment Q (Stone, IAEA, INDC(NDS)-0833, 2021). A site's number counts its element's sites in the structure's order.", "The gradient at Pd is what is left of large parts that cancel. In our repeats of gradients over 0.3 × 10²¹ V/m² that passed our other checks, our DFT code's and VASP's sizes differed by over a quarter at 3 of 36 sites of Pd and 12 of 55 of Pt."], "caution": "Some of these results are doubtful; see the notes after them.", "structure": {"cell": {"a": 6.8, "b": 13.176, "c": 5.8}, "sites": [["Mg", "4a", 0, 0, 0.25], ["Mg", "8g", 0, 0.2317, 0.25], ["Mg", "8j", 0.1539, 0.4165, 0], ["Pd", "8j", 0.2346, 0.6228, 0]], "relaxed_in": "r²SCAN", "starting_structure": "a calculated one from the Alexandria database"}, "values": {"sites": {"Mg1": {"Vzz_1e21_V_per_m2": -0.32, "asymmetry": 0.35, "Vzz_axis": "along a", "isotope": "25Mg", "quadrupole_coupling_size_MHz": 1.55, "highest_NQR_line_MHz": 0.454}, "Mg2": {"Vzz_1e21_V_per_m2": 0.57, "asymmetry": 0.03, "Vzz_axis": "at 81° to its shortest bond (to Pd)", "isotope": "25Mg", "quadrupole_coupling_size_MHz": 2.73, "highest_NQR_line_MHz": 0.82}, "Mg3": {"Vzz_1e21_V_per_m2": -1.15, "asymmetry": 0.84, "Vzz_axis": "at 32° to its shortest bond (to Pd)", "isotope": "25Mg", "quadrupole_coupling_size_MHz": 5.51, "highest_NQR_line_MHz": 1.5}, "Pd": {"Vzz_1e21_V_per_m2": -3.2, "asymmetry": 0.45, "isotope": "105Pd", "quadrupole_coupling_size_MHz": 51.0, "highest_NQR_line_MHz": 14.8}}}, "ground_state": {"method": "r²SCAN", "program": "our DFT code", "energy_above_hull_meV_per_atom": 30, "magnetic_order": "none"}, "notes_on_the_results": {"notes": ["At Mg1, a coarser mesh of k-points changes the gradient by 11%.", "At Pd, a coarser mesh of k-points may change the gradient by up to a quarter, or by 0.04 × 10²¹ V/m² where it is small.", "Where the asymmetry is near 1, Vzz's sign and axis say little.", "The remaining notes are on the crystal's structure and ground state.", "The crystal lies 30 meV per atom above another structure of this formula, a measured one (COD 1535344) in space group P6_3/mmc."]}, "run_times": {"this_property": ["Our DFT code, r²SCAN single point with electric field gradients, 2 runs (14 atoms): 11 s (360 k-points) and 22 s (768 k-points) on 16 vCPUs (Intel Xeon)."]}}